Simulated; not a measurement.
{"formula": "SrCaF4", "space_group": "I4_1/amd", "property": "electronic permittivity and Born charges", "method": {"name": "HSE06 perturbation theory, with the ions held, on the structure from r²SCAN", "program": "dft", "known_error": "In our tests of HSE06 on 19 crystals without moments, the electronic permittivity was typically 2% from the measured one, and at worst 35% too low."}, "notes": ["The indices and the reflectance, at normal incidence, hold well below the gap and above the vibrations, and the polarisability is by Clausius and Mossotti's relation. A single permittivity is a mean over directions, and the single index and the reflectance follow from the mean electronic permittivity. The principal indices are listed lowest first, and the birefringence is their spread.", "Tensors have x along a and y in the plane of a and b, and a Born tensor is that of the atom at its site's listed position, with a row for each direction of the field.", "The structure's stability wasn't tested in HSE06.", "The remaining notes are on the crystal's structure and ground state.", "The gap of a halide in r²SCAN is typically 25 to 35% too narrow, by our tests."], "values": {"electronic_permittivity": 2.11, "refractive_index": 1.45, "principal_refractive_indices": [1.452, 1.454, 1.454], "birefringence": 0.001, "reflectance_below_the_gap": 0.034, "electronic_polarisability_Å3_per_formula_unit": 5.72, "electronic_permittivity_tensor": [[2.11, 0, 0], [0, 2.11, 0], [0, 0, 2.11]], "born_charges_e": [{"site": "Sr", "mean": 2.39, "tensor": [[2.4, 0, 0], [0, 2.4, 0], [0, 0, 2.36]]}, {"site": "Ca", "mean": 2.34, "tensor": [[2.34, 0, 0], [0, 2.34, 0], [0, 0, 2.35]]}, {"site": "F", "mean": -1.18, "tensor": [[-1.19, 0, 0], [0, -1.18, 0.01], [0, 0.01, -1.18]]}]}, "structure": {"origin_choice": 2, "cell": {"a": 5.629, "c": 11.193}, "sites": [["Sr", "4a", 0, 0.75, 0.125], ["Ca", "4b", 0, 0.25, 0.375], ["F", "16f", 0.2638, 0, 0]], "relaxed_in": "r²SCAN", "starting_structure": "a calculated one from the Alexandria database"}, "ground_state": {"method": "r²SCAN", "program": "dft", "energy_above_hull_meV_per_atom": 14, "magnetic_order": "none"}, "run_times": {"this_property": ["HSE06 single point (12 atoms, 16 k-points): 12 s on 16 vCPUs (Intel Xeon).", "HSE06 DFPT permittivity and Born charges with their ground state (12 atoms, 16 k-points, further k-points of its own for the field's response): 46 s on 16 vCPUs (Intel Xeon).", "Together these used 15 vCPU-minutes."]}}